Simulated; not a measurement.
{"formula": "KLiZnP2O7", "space_group": "Pmc2_1", "property": "surface energy and band edges", "of": {"face": "(0 1 0)", "terminations": ["K, with 2 O at 0.82 Å and 2 O at 1.93 Å beneath it as cut", "2 O, with 2 O at 1.05 Å, 2 O at 1.25 Å, O at 1.35 Å, Zn2P2 at 1.47 Å and K at 1.70 Å beneath it as cut"]}, "method": {"name": "r²SCAN on a slab", "program": "dft"}, "notes": ["The cut isn't flat, but goes round some atoms.", "The cut breaks 16.5 K–O (2.86 to 3.52 Å), 3.1 Li–O (1.90 to 1.93 Å) and 3.1 Zn–O (1.93 to 1.95 Å) bonds per nm², besides 0.8 K–O (3.57 Å) contacts, for the two new faces together.", "The slab's two sides differ, so its energy and stress are their means, and any pair of numbers is in the order of the terminations.", "The slab is bare and stoichiometric. A learned potential (PET-OMat) chose its cut and starting positions, from which r²SCAN relaxed it, with its middle held.", "The remaining notes are on the crystal's structure and ground state.", "The gap in r²SCAN is typically 20 to 30% too narrow, by our tests."], "caution": "Some of these results are doubtful; see the notes after them.", "values": {"mean_surface_energy_J_per_m2": null, "ionisation_energy_eV": null, "electron_affinity_eV": null}, "structure": {"cell": {"a": 12.424, "b": 5.054, "c": 10.24}, "sites": [["K", "2a", 0, 0.0097, 0], ["K", "2b", 0.5, 0.5075, 0.2757], ["Li", "4c", 0.2509, 0.4632, 0.9868], ["Zn", "4c", 0.2493, 0.0387, 0.2835], ["P", "4c", 0.1174, 0.4733, 0.7304], ["P", "4c", 0.3825, 0.0307, 0.5359], ["O", "2a", 0, 0.4493, 0.2879], ["O", "2b", 0.5, 0.0592, 0.9835], ["O", "4c", 0.1245, 0.172, 0.7423], ["O", "4c", 0.1265, 0.4252, 0.0934], ["O", "4c", 0.1951, 0.391, 0.3256], ["O", "4c", 0.3057, 0.1173, 0.9443], ["O", "4c", 0.3747, 0.078, 0.1749], ["O", "4c", 0.3735, 0.3259, 0.5269]], "relaxed_in": "r²SCAN", "starting_structure": "a calculated one from the Materials Project", "slab": {"atoms": 192, "thickness_A": 20.2, "surface_cell": {"a": 10.24, "b": 12.42, "gamma": 90.0}}}, "ground_state": {"method": "r²SCAN", "program": "dft", "energy_above_hull_meV_per_atom": 0, "magnetic_order": "none"}, "notes_on_the_results": {"notes": ["More than 3.5 Å below the face, neighbouring atoms move 0.6 Å against each other as the slab relaxes, so it may no longer be a piece of this crystal. So its figures are unreliable, and none is given as a value."], "on_the_method": {"known_error": "None applies, since it gives no value."}}, "run_times": {"this_property": ["The learned potential PET-OMat, first guess at the structure, which DFT may not use (48 atoms): 11 s on 4 vCPUs (Intel Xeon).", "The learned potential PET-OMat, screening and relaxations of candidate slabs, 9 runs: from 9 s (at most 128 atoms) to 20 min (at most 200 atoms, 8 faces) on 16 vCPUs, summing to 63 min.", "r²SCAN single point, 17 runs: from 13 s (48 atoms, 28 k-points) to 20 min (192 atoms, 30 k-points, cell with vacuum) on 16 vCPUs, summing to 50 min.", "r²SCAN single point, 4 runs (48 atoms): from 50 s to 2.0 min (both of those: 24 k-points) on 4 vCPUs (Intel Xeon), summing to 4.6 min.", "r²SCAN relaxation in a fixed cell, 7 runs (cell with vacuum): from 57 s (144 atoms, 2 k-points, 10 steps) to 10 min (240 atoms, 4 k-points, 13 steps) on 16 vCPUs, summing to 28 min.", "r²SCAN single point with band energies, 3 runs (4 k-points, bands at 12 k-points, cell with vacuum): from 2.8 min (192 atoms) to 12 min (240 atoms) on 16 vCPUs, summing to 20 min.", "r²SCAN single point with band energies, 2 runs (48 atoms, bands at 1 k-point): 29 s (8 k-points) and 37 s (12 k-points) on 4 vCPUs (Intel Xeon).", "HSE06 single point with band energies (48 atoms, 8 k-points, bands at 1 k-point): 19 s on 16 vCPUs (AMD EPYC).", "HSE06 single point (144 atoms, 2 k-points, cell with vacuum): 4.2 min on 16 vCPUs (Intel Xeon).", "Together these used 45 vCPU-hours.", "These runs were for 7 cuts of its faces together."]}}